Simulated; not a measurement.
{"formula": "K9Fe2O7", "space_group": "P2_13", "property": "refractive index and optical absorption", "method": {"name": "r²SCAN+U by independent particles, moved to HSE06's gap, without excitons, local fields, phonons or spin–orbit coupling", "program": "dft", "known_error": "We have no test on magnets, and in our tests on 54 other crystals with direct gaps over 1.2 eV, it missed the refractive index measured below the gap by 3% on average."}, "notes": ["In a magnet one shift for all transitions is crude, and those within an ion's own shell, which colour many such crystals, are missing.", "The onsets share the error of HSE06's gap. In our tests on 44 magnetic insulators of 3d metals, HSE06 missed the measured gap, mostly an edge of absorption, by 0.7 eV on average, and was usually too wide.", "The remaining notes are on the crystal's structure and ground state.", "In our tests on oxides, the gap in r²SCAN with a U missed measured ones by 0.5 eV on average, and was about as often too wide as too narrow.", "r²SCAN+U can choose the wrong magnetic order, or give one to a crystal that really has none."], "caution": "The crystal's structure or ground state is in some doubt; see the notes after the results.", "structure": {"cell": {"a": 10.942}, "sites": [["K", "4a", 0.0189, 0.0189, 0.0189], ["K", "4a", 0.1823, 0.1823, 0.1823], ["K", "4a", 0.8511, 0.8511, 0.8511], ["K", "12b", 0.0296, 0.788, 0.5837], ["K", "12b", 0.0359, 0.7458, 0.089], ["Fe", "4a", 0.3476, 0.3476, 0.3476], ["Fe", "4a", 0.6775, 0.6775, 0.6775], ["O", "4a", 0.4496, 0.4496, 0.4496], ["O", "12b", 0.0651, 0.6925, 0.3327], ["O", "12b", 0.0921, 0.8169, 0.8451]], "relaxed_in": "r²SCAN+U (U = 2.5 eV on Fe)", "starting_structure": "a calculated one from the Materials Project"}, "values": {"refractive_index_at_long_wavelengths": 1.73, "electronic_permittivity": 2.98, "refractive_index_at_589_nm": 1.77, "abbe_number": 24, "onset_of_direct_absorption_at_1_per_μm_eV": 3.57, "onset_above_band_gap_eV": 0.49, "onset_of_direct_absorption_at_10_per_μm_eV": 4.55, "direct_absorption_at_589_nm_per_μm": 0, "efficiency_of_an_ideal_solar_cell_0.5_μm_thick_by_direct_absorption_percent": 1.0}, "ground_state": {"method": "r²SCAN+U", "program": "dft", "energy_above_hull_meV_per_atom": 0, "magnetic_order": "ferromagnetic", "kind_of_order_is_decided_in_this_method": false}, "notes_on_the_results": {"notes": ["Every transition is moved up by 0.88 eV, which makes the least direct gap 3.37 eV, as in HSE06. The band gap in HSE06 is 3.08 eV, and without a phonon or the flip of a spin nothing is absorbed between the two.", "The transition across r²SCAN+U's least direct gap, at Γ, is weak: its Kane energy 2|p|²/m is 0.90 eV, as a mean over polarisations. That is summed over the 5 transitions within about 0.03 eV of the lowest. The first transition at that point whose mean Kane energy is 1 eV or more lies 1.68 eV higher.", "Up to 10 eV, the mean ε₂, smoothed by 0.1 eV, has 5 peaks, of which the lowest in energy and the most prominent are 0.62 at 4.6 eV, 2.2 at 5.2 eV, 3.6 at 7.3 eV and 2.6 at 8.2 eV.", "Sunlight (AM1.5G) offers 1.5 mA/cm² above the band gap of 3.08 eV, of which a film 500 nm thick on a mirror, with no reflection at its front, absorbs 0.4 by direct transitions. With only the radiative loss of a perfect absorber with that gap, a film's efficiency would be 1.0%.", "The remaining notes are on the crystal's structure and ground state.", "The magnetic order is undecided, since the lowest states are too close to rank with confidence.", "The gap depends on the order: in r²SCAN+U and on the same k-points, another state, with opposed spins and no net moment, has a gap that is 0.18 eV wider."]}, "run_times": {"this_property": ["HSE06 single point with band energies (72 atoms, 4 k-points, bands at 1 k-point, spin-polarised): 89 s on 32 vCPUs (Intel Xeon).", "r²SCAN+U single point with independent-particle optics (72 atoms, 32 k-points, 624 bands, k·p interpolation between the k-points, spin-polarised): 2.1 min on 16 vCPUs (AMD EPYC).", "r²SCAN+U single point with independent-particle optics (72 atoms, 32 k-points, 1 k-point for the optics, 150 empty bands, spin-polarised): 3.4 min on 16 vCPUs (AMD EPYC).", "Together these used 2.3 vCPU-hours."]}}